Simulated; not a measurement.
{"formula": "Tl2SnAs2S6", "space_group": "P-3", "property": "lattice thermal conductivity", "of": {"temperature_K": 600}, "method": {"name": "the phonons' Boltzmann equation with three-phonon, four-phonon and isotope scattering, and wave-like tunnelling between branches, on forces from r²SCAN+rVV10", "program": "The DFT code, phono3py 4.13 and FourPhonon 1.3, with our own scripts for the force constants", "known_error": "In our tests near 300 K, some in PBEsol, crystals that were too anharmonic for this method or had imaginary modes came out at 0.3 to 4 times the measured value."}, "notes": ["Wavevectors q are in the reciprocal axes of the conventional cell.", "The vibrations are calculated without spin–orbit coupling, which can shift them with such heavy atoms.", "The remaining notes are on the crystal's structure and ground state.", "The gap in r²SCAN+rVV10 is typically 20 to 30% too narrow, by our tests."], "caution": "Some of these results are doubtful; see the notes after them.", "values": {"conductivity_W_per_m_K": null}, "structure": {"cell": {"a": 6.685, "c": 7.155}, "sites": [["Tl", "2d", "1/3", "2/3", 0.3831], ["Sn", "1a", 0, 0, 0], ["As", "2d", "1/3", "2/3", 0.9253], ["S", "6g", 0.1203, 0.3347, 0.7679]], "relaxed_in": "r²SCAN+rVV10", "starting_structure": "a measured one from the Crystallography Open Database"}, "ground_state": {"method": "r²SCAN+rVV10", "program": "dft", "energy_above_hull_meV_per_atom": 0, "magnetic_order": "none"}, "notes_on_the_results": {"notes": ["The conductivity isn't settled, since at 600 K the calculated widths of its phonons are on average 14.0% of their frequencies, and we trust this perturbation theory only up to 8%. Without four-phonon scattering, whose calculated rates are unsure once they are so high, the mean width would be 7.7%. The fitted force constants give no imaginary phonon.", "The solution itself came to 0.43 W/(m K), as a mean over directions. That and the figures below may be far off, and count as no values. In our tests, crystals that were too anharmonic mostly came out at 0.4 to 0.9 times their measured conductivities, but CuI at 4 times. The force constants were fitted to the forces in 128 randomly displaced supercells, with Born charges found by perturbation theory with r²SCAN.", "By direction, the solution came to 0.54 W/(m K) in the plane of a and b, and 0.22 along c.", "The heat capacity is 1.61 MJ/(m³ K). In displacements as large as classical thermal motion's, the cubic forces are 26% of the harmonic ones. The strongest bonds set that figure, which says little of a loosely held atom. Over all the modes, most of which carry little heat, the phonons' widths are on average 14.0% of their frequencies, and would be 7.7% without four-phonon scattering. Four-phonon collisions make 34% of the scattering of those that carry the heat.", "Half of the heat is carried by phonons below 58 cm⁻¹, and nine tenths below 302, in a spectrum that reaches 403 and whose widest gap runs from 169 to 232. Half is carried by free paths of over 0.97 nm, in modes that hold 4.3% of the heat capacity. Half is carried by phonons that are faster than 1.4 km/s, and half by those that live longer than 0.64 ps. These medians follow whichever modes still carry the heat, so more scattering can raise them. Those figures are of the mean over directions. In the worst one, half of the heat is carried by modes that hold 0.15% of the heat capacity, and the carriers' velocities have a median component that way of 1.3 km/s, and their lifetimes a median of 4.6 ps. In the best, those are 3.1%, 1.0 km/s and 0.58 ps.", "By frequency, in steps of 50 cm⁻¹ from zero, the shares of the heat are 48, 28, 8, 2, 1, 3 and 6%, with 4% above 350. By branch, counted from the lowest at each wavevector, the first 6 carry 15, 18, 7, 2, 4 and 1%, and the other 27 together 53%.", "These are the 8 modes with the largest shares of the heat on this mesh of 729 wavevectors, each with its number of equivalent wavevectors, its frequency, speed and lifetime, and their joint share: branch 2 at q = (1/9, 0, 0), ×6, 13 cm⁻¹, 1.7 km/s, 16 ps, 5.1%; branch 2 at q = (1/9, 0, 1/9), ×6, 15 cm⁻¹, 1.9 km/s, 10 ps, 3.1%; branch 1 at q = (1/9, 0, 0), ×6, 10 cm⁻¹, 1.6 km/s, 11 ps, 3.1%; branch 3 at q = (1/9, 0, 0), ×6, 23 cm⁻¹, 2.4 km/s, 4.8 ps, 3.0%; branch 2 at q = (0, 1/9, 1/9), ×6, 16 cm⁻¹, 1.8 km/s, 9.1 ps, 2.8%; branch 1 at q = (1/9, 0, 1/9), ×6, 14 cm⁻¹, 1.6 km/s, 11 ps, 2.4%; branch 1 at q = (0, 0, 1/9), ×2, 8 cm⁻¹, 1.4 km/s, 29 ps, 1.9%; branch 2 at q = (0, 0, 1/9), ×2, 8 cm⁻¹, 1.4 km/s, 29 ps, 1.9%. The modes nearest Γ also stand for the longer waves that the mesh misses, so their shares, and those of the lowest frequencies, depend on the mesh. The four-phonon rates are sampled at random, so the lifetime and share of a mode that is scattered mostly that way can be far off.", "It would be 39% higher without four-phonon scattering, the same with one isotope of each element, and the same by relaxation times. Tunnelling between modes gives 51% of it, or 0.22 W/(m K), which is left out of the shares of the heat above. Our own correction for the longest sound waves, which phono3py's mesh samples poorly, gives 5% of the conductivity. In grains of 100 nm, whose walls scatter every phonon, it is 0.42 W/(m K), or 98% as much. That includes 0.22 W/(m K) of tunnelling, which was calculated again with the walls' scattering added to the modes' widths. Of the heat in those grains, tunnelling aside, half is carried below 64 cm⁻¹ and nine tenths below 305, and the lowest three branches carry 35%. With tunnelling, the conductivity within such a grain is 0.52 W/(m K) along a, 0.52 along b and 0.20 along c. Tunnelling isn't calculated again for the mean values without four-phonon scattering and with one isotope of each element, but is held at 0.22 W/(m K).", "By the fitted force constants, the lowest optical mode at Γ is 34 cm⁻¹, moving the atoms mostly perpendicular to c, with 89% of its kinetic energy on Tl; and the lowest mode of the waves that double the cell, at L, is 12 cm⁻¹, moving the atoms mostly perpendicular to c, with 78% of its kinetic energy on Tl and 17% on S. Under 40 cm⁻¹ the fit can be off by tens of cm⁻¹, and can hide a weak instability. A mode can be low because its atoms are heavy, so these shares needn't show which atom is held most loosely.", "At 600 K its phonons are strongly damped. Heat then also shifts their frequencies, which is left out, and can change the value by a third or more.", "A separate calculation of its harmonic spectrum, by frozen waves, found no imaginary mode at its own wavevectors."]}, "run_times": {"this_property": ["Drawing of randomly displaced supercells: 2 s on 4 vCPUs (AMD EPYC).", "r²SCAN+rVV10 single point, 132 runs: from 7 s (44 atoms, 2×2×2 k-mesh) to 22 s (55 atoms, 12 k-points) on 16 vCPUs, summing to 29 min.", "r²SCAN DFPT permittivity and Born charges with their ground state (11 atoms, 96 k-points, further k-points of its own for the field's response): 35 s on 16 vCPUs (AMD EPYC).", "phono3py and FourPhonon, phonon Boltzmann transport with three-phonon scattering and randomly sampled four-phonon processes, after a fit of force constants to given forces (11 atoms, 729 three-phonon q-points): 3.1 min on 16 vCPUs (AMD EPYC).", "Together these used 8.6 vCPU-hours."]}}